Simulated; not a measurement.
{"formula": "V12PtAl3", "space_group": "Pmmm", "property": "magnetic moments under pressure", "method": {"name": "r²SCAN, from cells of slightly less and more volume with the shape and atoms relaxed, at 0 K", "program": "dft", "known_error": "In our tests of r²SCAN on three strongly magnetic metals, the net moment's fall with pressure was within 12% of the measured one in two of them, but three times too small in YFe₂, and in 29 crystals whose d ln m/d ln V was 1 or more, another meta-GGA found no magnetic order in half, and typically differed by a factor of two in the rest."}, "notes": ["The values leave out spin–orbit coupling.", "The remaining notes are on the crystal's structure and ground state.", "r²SCAN can give a metal moments that are too large, or that the real one lacks, and can choose the wrong order."], "caution": "Some of these results are doubtful; see the notes after them.", "values": {"log_moment_slope_with_log_volume": 10.3, "hydrostatic_bulk_modulus_GPa": 168}, "structure": {"cell": {"a": 4.787, "b": 4.764, "c": 9.615}, "sites": [["V", "2m", 0, 0.2493, 0], ["V", "2n", 0, 0.2471, 0.5], ["V", "2s", 0.5, 0, 0.1203], ["V", "2s", 0.5, 0, 0.3673], ["V", "4x", 0.2551, 0.5, 0.2499], ["Pt", "1f", 0.5, 0.5, 0], ["Al", "1h", 0.5, 0.5, 0.5], ["Al", "2q", 0, 0, 0.2506]], "relaxed_in": "r²SCAN", "starting_structure": "a calculated one from the Alexandria database"}, "ground_state": {"method": "r²SCAN", "program": "dft", "energy_above_hull_meV_per_atom": 65, "magnetic_order": "antiferromagnetic"}, "notes_on_the_results": {"notes": ["With 2% less and more volume (steps of 0.02 in ln V), and the shape and atoms relaxed, in the same magnetic order, the pressure changes by +3.51 and −3.23 GPa, which is a bulk modulus of 168 GPa. Each 1% of volume changes a by 0.36%, b by 0.31% and c by 0.32%.", "The integral of the spin density's size, which is 0.28 μB per atom, changes by −22.44% when squeezed and by +18.85% when stretched, so d ln m/d ln V is 10.32.", "Its elastic constants didn't settle whether the structure is mechanically stable, and these results are for it with its symmetry kept."]}, "run_times": {"this_property": ["r²SCAN relaxation in a fixed cell, 10 runs (16 atoms, 432 k-points, spin-polarised): from 73 s to 4.0 min (both of those: 3 steps) on 16 vCPUs, summing to 23 min."]}}